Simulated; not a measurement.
{"formula": "TiMo3N4", "space_group": "Pm-3m", "property": "core-level shift in X-ray photoemission", "of": {"line": "Mo 3d", "reference": "molybdenum, in space group 229"}, "method": {"name": "r²SCAN without spin–orbit coupling, with a core electron lifted to the Fermi level on one atom in a supercell of 64 atoms, and the valence electrons relaxed (ΔSCF). Our own script subtracts the reference crystal's result", "program": "VASP 6.6.1", "known_error": "Our only tests on magnets were ten lines of Fe, Co, Ni, NiO, Co₃Sn₂S₂, CuBi₂O₄ and VN (to which r²SCAN gives moments), of which divalent Cu's lay 1.5 eV below the measured one, and the others from 0.7 below to 0.4 above, while in ionic oxides without moments most lines were about 1 eV too high."}, "notes": ["A positive shift is a higher binding energy than the reference's. The initial-state part is from the level's depth in the ground state, and the screening part is positive where the hole is screened less well than in the reference. Satellites, vibrations and surfaces are left out.", "The level's depth is from the crystal's own cell, and the screening part from two runs of the supercell with the same settings, with the hole and without. There the hole's atom is a species of its own, and the others may have softer PAW files.", "The reference was calculated at its measured structure."], "caution": "Some of these results are doubtful; see the notes after them.", "values": {"binding_energy_shift_eV": null, "counted_from": "the Fermi level", "reference_counted_from": "the Fermi level"}, "structure": {"cell": {"a": 4.32}, "sites": [["Ti", "1a", 0, 0, 0], ["Mo", "3c", 0, 0.5, 0.5], ["N", "1b", 0.5, 0.5, 0.5], ["N", "3d", 0.5, 0, 0]], "relaxed_in": "r²SCAN", "starting_structure": "an ordered model of a disordered alloy, made by putting other elements into a structure from the Materials Project or the Crystallography Open Database and relaxing it with the learned potential PET-OMat"}, "ground_state": {"method": "r²SCAN", "program": "our DFT code", "energy_above_hull_meV_per_atom": 311, "magnetic_order": "ferrimagnetic"}, "notes_on_the_results": {"notes": ["Without any hole, VASP's electrons ended with other moments or a much narrower gap, and so not in the crystal's own state. These numbers are that other state's, and aren't counted as this crystal's values.", "These are the figures that aren't counted. Mo: 228.49 eV, which is 0.59 higher than in molybdenum: +1.01 from the level's depth in the ground state, and −0.42 from the screening of the hole.", "The spins were started in the crystal's ferrimagnetic order. The reference, molybdenum, is calculated with no moments allowed, so any shift includes what the moments themselves do. The calculated moment on Mo, if it is real, would split the line into a multiplet. That is left out, since the level is averaged over both spins, so a spectrum's tallest peak may lie elsewhere.", "The remaining notes are on the crystal's structure and ground state.", "Only some starts reach its moments, and DFT often gives such a metal moments that the real one lacks, so this one's may not be real."]}, "run_times": {"this_property": ["VASP, r²SCAN ground state with its core levels, 2 runs: 26 s (1 atom, 24×24×24 k-mesh) and 2.6 min (8 atoms, 1,024 k-points, spin-polarised) on 16 vCPUs (AMD EPYC).", "VASP, r²SCAN ΔSCF core-level binding energy from a ground state and a core-hole run, 2 runs: 4.3 min (27 atoms, 4×4×4 k-mesh) and 2.8 h (64 atoms, 45 k-points, spin-polarised) on 16 vCPUs (AMD EPYC).", "Together these used 47 vCPU-hours.", "Its runs, timed or not, include those on its reference."]}}